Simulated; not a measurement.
{"series": "CHCCCH*, on the clean faces of conductors", "what_changes": "the face", "about": "These values are gathered from the members' own records, and the series may have further members that aren't given here. A pair of members is compared in the methods that have both. The methods disagree on it if two put it in opposite orders, each by more than any stated margin, and it's otherwise too close to tell if one is within that margin. Signs are counted likewise. A percentage is null where the mean size is within the margin. Agreement between methods doesn't show that they're right.", "quantities": [{"quantity": "the energy of CHCCCH(g) → CHCCCH*, in eV", "methods_and_checks": ["Plane-wave PAW DFT. rev-vdW-DF2 made the structures and vibrations, from starts that learned potentials proposed, and r²SCAN+rVV10, optB88-vdW and RPBE are single points on those structures. optB88-vdW is close kin to rev-vdW-DF2, so their agreement shows little, and RPBE has no dispersion, so it binds large fragments too weakly. A star marks what is adsorbed. Each fragment is alone in its cell on a clean face, where a film that grows is crowded and rough. Energies are electronic, with no zero-point energy unless they say so. Against 9 binding energies of H, O and small molecules on Ru, Rh and Ir, derived from measurements, the mean absolute error was 0.33 eV (29% of the mean size) in rev-vdW-DF2, 0.49 (43%) in r²SCAN+rVV10, 0.33 (29%) in optB88-vdW and 0.29 (25%) in RPBE. In rev-vdW-DF2, all of them were too strong. RPBE's error is mostly that of NH₃ and two alkanes, which it binds too weakly or not at all. In rev-vdW-DF2, 7 differences between them of over 0.2 eV (0.61 on average) were 25% off, and 100% had the right sign. So rev-vdW-DF2 missed our pass mark (0.2 eV and 25%, with differences under 50% off and 85% right in sign). Trends between faces are barely tested. No measured case had a halogen, a precursor or a large ligand, or was on Mo or a compound."], "members": [{"member": "Ir(100)", "rev-vdW-DF2": -5.17, "r²SCAN+rVV10": -5.7, "optB88-vdW": -4.83, "RPBE": -3.9}, {"member": "IrSi(011)", "rev-vdW-DF2": -3.05, "r²SCAN+rVV10": -3.5, "optB88-vdW": -2.81, "RPBE": -2.0}, {"member": "Mo(110)", "rev-vdW-DF2": -5.81, "r²SCAN+rVV10": -6.32, "optB88-vdW": -5.48, "RPBE": -4.56}, {"member": "Mo(321)", "rev-vdW-DF2": -5.7, "r²SCAN+rVV10": -6.17, "optB88-vdW": -5.38, "RPBE": -4.49}, {"member": "Rh(100)", "rev-vdW-DF2": -5.04, "r²SCAN+rVV10": -5.57, "optB88-vdW": -4.74, "RPBE": -3.72}, {"member": "Ru(10-15)", "rev-vdW-DF2": -4.96, "r²SCAN+rVV10": -5.39, "optB88-vdW": -4.64, "RPBE": -3.66}, {"member": "RuAl(110)", "rev-vdW-DF2": -4.14, "r²SCAN+rVV10": -4.59, "optB88-vdW": -3.83, "RPBE": -2.97}], "agreement": {"margin": 0.05, "all methods but RPBE": {"on_each_member's_sign": {"agree": 7, "disagree": 0}, "on_each_pair's_order": {"agree": 21, "disagree": 0}}, "all methods": {"on_each_member's_sign": {"agree": 7, "disagree": 0}, "on_each_pair's_order": {"agree": 21, "disagree": 0}}, "r²SCAN+rVV10 against rev-vdW-DF2": {"on_each_member's_sign": {"agree": 7, "disagree": 0}, "on_each_pair's_order": {"agree": 21, "disagree": 0}, "mean_difference": -0.481, "mean_absolute_difference_as_percent_of_the_mean_size": 9.9, "mean_absolute_difference_in_changes_between_members_as_percent_of_their_mean_size": 4.5}, "optB88-vdW against rev-vdW-DF2": {"on_each_member's_sign": {"agree": 7, "disagree": 0}, "on_each_pair's_order": {"agree": 21, "disagree": 0}, "mean_difference": 0.309, "mean_absolute_difference_as_percent_of_the_mean_size": 6.4, "mean_absolute_difference_in_changes_between_members_as_percent_of_their_mean_size": 3.2}, "RPBE against rev-vdW-DF2": {"on_each_member's_sign": {"agree": 7, "disagree": 0}, "on_each_pair's_order": {"agree": 21, "disagree": 0}, "mean_difference": 1.22, "mean_absolute_difference_as_percent_of_the_mean_size": 25.3, "mean_absolute_difference_in_changes_between_members_as_percent_of_their_mean_size": 9.7}}}]}